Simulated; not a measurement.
{"property": "XPS core-level shifts at a defect", "host": "monoclinic ZrO₂", "formula": "ZrO2", "space_group": "P2_1/c", "defect": "Ga on a site of Zr next to La on a site of Zr", "symbol": "Ga_Zr–La_Zr(-2)", "charge": -2, "series": ["Core-level shifts of Ga in monoclinic ZrO₂", "Core-level shifts of the host's atoms around a guest on a site of Zr next to La on a site of Zr in monoclinic ZrO₂"], "method": "Every value is calculated by DFT, and not measured, in the plane-wave PAW program VASP 6.6.1. The cell has 144 sites, on a lattice from r²SCAN in our DFT code, with one mean-value k-point, a cutoff of 410 eV, a finer grid for the density than usual and the PAW files Ga_d_GW, La, O and Zr_sv. The start is the lowest state of this charge in an earlier search of many sites, shapes and spins, in r²SCAN and HSE06. Its relaxation is in the meta-GGA r²SCAN, as a closed shell. That state's bonds, charges and core levels are used to choose at most three atoms, within 5.5 Å of the defect. On that structure, r²SCAN, the screened hybrid HSE06 and the GGA PBEsol give each one's binding energy as the difference of two total energies (ΔSCF), without and with a whole core hole. Its electron leaves the cell, the valence electrons relax, and the atoms and the other core electrons are held. The hole has no spin, and there is no spin–orbit coupling. Such an energy holds a constant of the PAW file, so only its shift is given, from a reference in the same supercell. Our own code aligns each cell with the perfect one by its far atoms' core levels, and takes out the potential of a charged defect's images, as Kumagai and Oba's point charges (Phys. Rev. B 89, 195205) in the crystal's calculated static permittivity. Bader charges are from critic2, with the smooth valence density summed in the whole density's basins, so they can differ from all-electron ones. The warm-ups start from neutral atoms' density, which in a charged cell draws a harmless warning from VASP's mixer (BRMIX).", "definitions": "A positive shift is to a higher binding energy. It's that between two peaks of one sample, with one Fermi level, in the limit of few defects. A defect that moves the Fermi level also moves all the peaks together, which isn't counted. A charged defect's own potential is counted, with no screening by free carriers or by a nearby defect of the other sign. The initial-state part is from the Kohn–Sham core level in the ground state, and the screening part is the rest, which is negative where the electrons screen the hole better than at the reference. The final state is the one that an SCF with a closed shell reached, and there are no satellites, widths or intensities. Few atoms lie beside a dilute defect, so a shift doesn't show that its peak could be seen. A small v is a vacancy.", "lab_check": "This method missed its lab check, whose mark was a mean miss of 25%. On 36 shifts of a host's atom with one or two known bonds changed, r²SCAN's mean miss was 0.63 eV, or 56% of the measured shifts' mean size (59% in HSE06 and 52% in PBEsol). Of the 34 that were measured at 0.3 eV or more, it gave 33 the right sign and 1 almost no shift, but it gave the smaller shift of Si–H in silicon the wrong sign. All are lines of O, C, Si, Ge or As, so no metal's line was checked, and none was measured at a lone defect in a bulk crystal. They are of the same bond at a surface, at an interface or in a film, where its strain, screening and charge differ. Our shift was too large in 13 of the 14 where our defect was charged (mostly O–H), and too small in 15 of the 22 where it was neutral. On 6 shifts between two forms of a guest, mostly in heavily doped or implanted samples, r²SCAN's mean miss was 2.55 eV (89%), with every sign right. Most of that miss is from two shifts in SiO₂ between forms of opposite charge, which it made about 2.5 times too large.", "known_error": "In our tests in r²SCAN, a cell about twice as large moved 35 shifts at 16 charged defects by a mean 0.02 eV (1.5% of their mean size) and at most 0.08, and 12 shifts at 6 neutral ones by a mean 0.04 eV (6%) and at most 0.15, at a deep defect in silicon. A cutoff of 600 eV with harder PAW files for the light elements moved 20 shifts by a mean 0.01 eV (0.7%). Like atoms' core levels in the perfect cells differ by up to 0.04 eV, and mostly by under 0.01, so a shift of under 0.1 eV means little. Searching 61 defects again, with three times the random moves, found a lower state at 7 of their 183 stable charges (4%).", "notes": ["La's own line isn't given, as charge that falls into its 4f shell splits that line."], "lines": [{"line": "Ga 2p", "atom": "Ga1", "which": "the defect's own Ga", "neighbours_in_r²SCAN": "6 O at 1.89 to 2.18 Å", "Bader_charge_in_r²SCAN_e": 1.99, "against": "the line of Ga_Zr(-1) in the same crystal", "shift_eV": {"r²SCAN": -0.31, "HSE06": -0.32, "PBEsol": -0.29}, "agreement_between_methods": "The three methods agree on the sign. They span 0.03 eV, or 10% of their mean size.", "parts_in_r²SCAN_eV": {"initial_state": -0.32, "screening": 0.01}, "alignment_and_images_included_in_r²SCAN_eV": -0.07, "reference_sites_in_r²SCAN": [{"neighbours": "6 O at 1.93 to 2.25 Å", "Bader_charge_e": 1.99}]}, {"line": "O 1s", "atom": "O3", "which": "the O whose bonds the defect changes most, or one of several such, which is on or near a site of its own, 1.9 Å from the nearest part of the defect", "neighbours_in_r²SCAN": "1 Ga at 1.89 Å, 1 Zr at 2.06 Å and 1 La at 2.30 Å", "Bader_charge_in_r²SCAN_e": -1.31, "against": "the line of O on the same kind of site in the perfect crystal", "shift_eV": {"r²SCAN": -0.78, "HSE06": -0.82, "PBEsol": -0.74}, "shift_from_the_mean_line_of_all_its_sites_eV": {"r²SCAN": -1.0, "HSE06": -1.07, "PBEsol": -0.96}, "agreement_between_methods": "The three methods agree on the sign. They span 0.08 eV, or 10% of their mean size.", "parts_in_r²SCAN_eV": {"initial_state": -0.81, "screening": 0.03}, "alignment_and_images_included_in_r²SCAN_eV": -0.32, "reference_sites_in_r²SCAN": [{"share": 0.5, "neighbours": "4 Zr at 2.15 to 2.27 Å", "Bader_charge_e": -1.36, "shift_from_the_mean_eV": 0.22}, {"is_this_atom's": true, "share": 0.5, "neighbours": "3 Zr at 2.05 to 2.16 Å", "Bader_charge_e": -1.3, "shift_from_the_mean_eV": -0.22}]}, {"line": "O 1s", "atom": "O15", "which": "of the O at and around the defect, the one with the largest initial-state shift, which is on or near a site of its own, 2.9 Å from the nearest part of the defect", "neighbours_in_r²SCAN": "3 Zr at 2.03 to 2.13 Å", "Bader_charge_in_r²SCAN_e": -1.3, "against": "the line of O on the same kind of site in the perfect crystal", "shift_eV": {"r²SCAN": -1.06, "HSE06": -1.12, "PBEsol": -1.02}, "shift_from_the_mean_line_of_all_its_sites_eV": {"r²SCAN": -0.84, "HSE06": -0.87, "PBEsol": -0.8}, "agreement_between_methods": "The three methods agree on the sign. They span 0.10 eV, or 9% of their mean size.", "parts_in_r²SCAN_eV": {"initial_state": -1.07, "screening": 0.01}, "alignment_and_images_included_in_r²SCAN_eV": -0.3, "reference_sites_in_r²SCAN": [{"is_this_atom's": true, "share": 0.5, "neighbours": "4 Zr at 2.15 to 2.27 Å", "Bader_charge_e": -1.36, "shift_from_the_mean_eV": 0.22}, {"share": 0.5, "neighbours": "3 Zr at 2.05 to 2.16 Å", "Bader_charge_e": -1.3, "shift_from_the_mean_eV": -0.22}]}], "structure_in_r²SCAN": {"shape": "One Ga lies on a 7-fold site of Zr, with 6 O at 1.89 to 2.18 Å. One La lies on a 7-fold site of Zr, with 7 O at 2.26 to 2.52 Å. Those two atoms are 3.75 Å apart.", "largest_force_eV_per_Å": 0.03, "triplet_above_the_closed_shell_at_this_structure_and_k_point_eV": 4.15, "nearest_and_most_shifted_atoms": {"columns": "atom, x, y and z (Å from the defect's middle), Bader charge (e), and initial-state shift (eV; Ga 2p, O 1s and Zr 3d) from its own site in the perfect crystal, or for one of the defect's own atoms from its reference", "rows": ["Ga1 1.323 -1.303 -0.241 +1.99 -0.32", "La2 -1.323 1.304 0.241 +2.14 –", "O3 0.605 0.156 0.726 -1.31 -0.81", "O4 -0.347 -2.260 -0.430 -1.30 -0.35", "O5 2.076 -2.475 1.257 -1.35 -0.38", "O6 0.555 -0.430 -1.957 -1.31 -0.37", "O7 2.446 -2.691 -1.326 -1.35 -0.23", "O8 2.934 -0.078 -1.038 -1.36 -0.54", "O9 -0.304 3.202 -0.442 -1.30 -0.64", "O10 -2.340 -0.165 -1.234 -1.35 -0.44", "O11 -0.637 2.162 2.348 -1.31 -0.60", "O12 -2.728 -0.200 1.582 -1.35 -0.38", "O13 -2.707 2.584 -1.427 -1.36 -0.52", "O14 -3.142 2.630 1.376 -1.36 -0.55", "O15 2.856 0.120 1.813 -1.30 -1.07", "Zr16 -1.115 -1.588 -2.325 +2.65 -0.41", "Zr17 1.055 0.969 2.566 +2.64 -0.67", "Zr18 3.230 -1.530 2.933 +2.65 -0.54"]}, "references": {"Ga_Zr(-1)": "One Ga lies on a 7-fold site of Zr, with 6 O at 1.93 to 2.25 Å."}, "primitive_cell_Å": ["5.1534 0.0000 -0.0098", "0.0000 5.2249 0.0000", "-0.8617 0.0000 5.2606"], "supercell_matrix": [[-1, -2, -1], [1, -2, 1], [-2, 1, 1]], "nearest_image_Å": 12.5}, "run_times": ["r²SCAN relaxation in VASP, with core levels and a triplet's single point, 2 runs (144 atoms): 1,175 to 2,439 s each on 16 vCPUs (AMD EPYC, Intel Xeon).", "r²SCAN relaxation of the perfect cell in VASP, with core levels (144 atoms): 244 s on 16 vCPUs (Intel Xeon).", "r²SCAN single point in VASP, and its Bader charges in critic2, 3 runs (144 atoms): 360 to 491 s each on 16 vCPUs (AMD EPYC, Intel Xeon).", "r²SCAN single points without a core hole and with each, in VASP, from a semilocal warm-up, 3 runs (144 atoms): 432 to 881 s each on 16 vCPUs (AMD EPYC, Intel Xeon).", "HSE06 single point without a core hole, in VASP, from a semilocal warm-up, 3 runs (144 atoms): 681 to 1,337 s each on 16 vCPUs (AMD EPYC, Intel Xeon).", "HSE06 single point with a core hole, in VASP, from a semilocal warm-up, 6 runs (144 atoms): 877 to 2,198 s each on 16 vCPUs (AMD EPYC, Intel Xeon).", "PBEsol single points without a core hole and with each, in VASP, from a semilocal warm-up, 3 runs (144 atoms): 292 to 707 s each on 16 vCPUs (AMD EPYC, Intel Xeon).", "PBEsol single point without a core hole, in VASP, from a semilocal warm-up (144 atoms): 203 s on 16 vCPUs (AMD EPYC)."]}